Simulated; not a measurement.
{"formula": "HgCd3Se4", "space_group": "Pmn2_1", "property": "effective masses", "method": {"name": "r²SCAN+rVV10 without spin–orbit coupling or phonons, as the bare bands' conductivity masses, averaged over each edge's carriers at 300 K", "program": "The DFT code and BoltzTraP2 26.3.1", "known_error": "In our tests against HSE06 with spin–orbit coupling, r²SCAN's mean masses were 8% off for the electrons of 12 semiconductors and 13% off for the holes of nine, which were mostly too light."}, "notes": ["A carrier's mass is the harmonic mean over directions.", "The distance to the next band is the least at one k-point, among the states within 0.1 eV of the edge.", "Spin–orbit coupling on its heavy atoms can change the masses markedly.", "The remaining notes are on the crystal's structure and ground state.", "Without spin–orbit coupling, a narrow gap in r²SCAN+rVV10 of a compound of Sb, Te, Hg or Tl can be too wide as well as too narrow.", "With spin–orbit coupling a gap in r²SCAN+rVV10 is usually too narrow, so it needn't be nearer the real one than the gap without."], "caution": "The crystal's structure or ground state is in some doubt; see the notes after the results.", "structure": {"cell": {"a": 8.643, "b": 7.488, "c": 7.061}, "sites": [["Hg", "2a", 0, 0.1661, 0], ["Cd", "2a", 0, 0.8335, 0.5008], ["Cd", "4b", 0.25, 0.6665, 0.0006], ["Se", "2a", 0, 0.1665, 0.6222], ["Se", "2a", 0, 0.8311, 0.1261], ["Se", "4b", 0.2485, 0.6658, 0.626]], "relaxed_in": "r²SCAN+rVV10", "starting_structure": "a calculated one from the Alexandria database"}, "values": {"electron_mass_mₑ": 0.076, "electron_masses_by_direction_mₑ": {"along c": 0.073, "along a": 0.076, "along b": 0.077}, "electron_density_of_states_mass_mₑ": 0.069, "effective_density_of_conduction_states_at_300_K_per_cm3": 4.6e+17, "conduction_bottom_at": "Γ", "distance_to_the_next_conduction_band_eV": 1.39, "hole_mass_mₑ": 1.0, "hole_masses_by_direction_mₑ": {"along a": 0.92, "along b": 0.94, "along c": 1.3}, "hole_density_of_states_mass_mₑ": 1.5, "effective_density_of_valence_states_at_300_K_per_cm3": 4.5e+19, "valence_top_at": "Γ", "distance_to_the_next_valence_band_eV": 0.0}, "ground_state": {"method": "r²SCAN+rVV10", "program": "dft", "energy_above_hull_meV_per_atom": 11, "magnetic_order": "none"}, "notes_on_the_results": {"notes": ["Two bands meet at the valence top.", "The remaining notes are on the crystal's structure and ground state.", "The ground state's band edges weren't searched for again with spin–orbit coupling, so its gap with that may be too wide."]}, "run_times": {"this_property": ["r²SCAN+rVV10 single point with band energies, 6 runs (16 atoms, 54 k-points): from 23 s (bands at 30 k-points) to 83 s (bands at 320 k-points) on 16 vCPUs (AMD EPYC), summing to 5.8 min.", "BoltzTraP2, band interpolation and Boltzmann transport (16 atoms, 5 bands, 429 irreducible k-points): 12 s on 4 vCPUs (Intel Xeon).", "Together these used 94 vCPU-minutes."]}}